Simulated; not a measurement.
{"step": "2 NH* → NH2* + N*", "face": "Ir(100)", "about": "Part of a network of reactions for the thermal atomic layer deposition of Ir on itself. The slab was cut from the crystal at rev-vdW-DF2's lattice (a = 3.859 Å), and is 7.7 Å thick, with its lowest 60% of atoms held. In rev-vdW-DF2 its surface energy is 22% above that of the lowest face that was tried, (111). In rev-vdW-DF2's tests of this slab with Cl, CO and an adatom, a finer k-mesh than the energies' moved an energy of adsorption by up to 0.009 eV (0.5%), a wider cell (where the site was the same) by 0.02 eV (0.9%), and more held layers by 0.06 eV (3.3%), where the percentages are of those energies' mean size. This face is as it was cut. A real clean Ir(100) takes on a denser, nearly hexagonal top layer, which many adsorbates undo, and which wasn't calculated.", "method": "Plane-wave PAW DFT in our DFT code. rev-vdW-DF2 made the structures and vibrations, from starts that learned potentials proposed, and r²SCAN+rVV10, optB88-vdW and RPBE are single points on those structures. optB88-vdW is close kin to rev-vdW-DF2, so their agreement shows little, and RPBE has no dispersion, so it binds large fragments too weakly. A star marks what is adsorbed. Each fragment is alone in its cell on a clean face, where a film that grows is crowded and rough. Energies are electronic, with no zero-point energy unless they say so. The slab is Ir80, with its lowest 48 atoms held, in a cell of 1.19 nm² by 22.5 Å, with a dipole correction. Its k-mesh is 2×2 shifted for structures and 3×3 shifted for energies, which are extrapolated from a Gaussian smearing of 0.2 eV. Each energy had a search for lower electronic states. rev-vdW-DF2's also tested for a magnet, and the other methods have spin only where it found one. Wavenumbers are with the slab held still, so by the reduced mass the stretch of a bond to one of its atoms is too low, by up to about half where that atom is much the lighter. Reactants and products are each at their lowest found, and apart, from runs that aren't among those timed here. Atoms count as bonded within 1.22 times the sum of their covalent radii plus 0.1 Å, and hollows of different stacking aren't told apart.", "search": "The learned potential PET-MAD began 18 scans and 40 guesses with the bonds half made, and refined the lowest, which it also tried at 24 other places. Another learned potential climbed from 32 copies of the lowest tops. DFT tried 1 of the lowest paths, and a lower one may exist. Moves between sites and conformers are taken to be faster than the step. One calculator jumped between all these structures, which is the likely cause of any warning on its trajectory's energy.", "known_errors": ["Against 15 barriers of small molecules on Ru, Rh, Ir and NiAl, derived from measurements (three are those of functionals that match molecular beams, one of them RPBE), the mean absolute error was 0.41 eV (46% of the mean size) in rev-vdW-DF2, 0.50 (55%) in r²SCAN+rVV10, 0.35 (39%) in optB88-vdW and 0.16 (18%) in RPBE. On average rev-vdW-DF2 put the 7 from the gas 0.56 eV (77%) too low, the 5 splittings on the surface 0.29 eV (31%) too low and the 3 recombinations 0.28 eV (22%) too high. In rev-vdW-DF2, 29 differences between them of over 0.2 eV (0.87 on average) were 58% off, and 86% had the right sign. So rev-vdW-DF2 missed our pass mark (0.2 eV and 25%, with differences under 50% off and 85% right in sign). RPBE met it. Trends between faces are barely tested. No measured case had a halogen, a precursor or a large ligand, or was on Mo or a silicide.", "A random 162 steps were searched again on PET-MAD alone, about three times as hard and from another seed. In rev-vdW-DF2 its top was over 0.1 eV lower (about 14% of a typical barrier) in 24, and that much higher in 11. Only 10 of the lower ones were converged saddles that lead to the products, and those were at most 0.5 eV lower.", "As a test of the program alone, VASP made r²SCAN+rVV10 single points on the same structures for 1099 steps of smaller fragments without spin. Its barriers differed from our DFT code's by a mean 0.004 eV (0.6% of their mean size), and by at most 0.03."], "outcome": "The top is a saddle that was converged on DFT's forces, with a negative curvature along its mode. DFT relaxations from its two sides gave the structures before and after it. Those could stop at 0.05 eV/Å, so either may be a shelf and no true minimum.", "top_above_the_reactants_eV": {"rev-vdW-DF2": 0.79, "r²SCAN+rVV10": 0.9, "optB88-vdW": 0.74, "RPBE": 0.67, "range": "0.23 eV, 30% of their mean size (0.16 eV without RPBE)"}, "reaction_energy_eV": {"rev-vdW-DF2": 0.1, "r²SCAN+rVV10": 0.16, "optB88-vdW": 0.06, "RPBE": -0.04, "range": "0.20 eV, of values near zero (0.10 eV without RPBE)", "signs": "differ, but only by RPBE's"}, "rates": {"about": "By transition-state theory, at kT/h over the highest in free energy of the top and the two sides, with no tunnelling, diffusion or count of equivalent paths. Where two fragments meet, a constant is per site, and is to be multiplied by both coverages. The adsorbate's atoms vibrate harmonically on a rigid slab, with imaginary modes and those under 50 cm⁻¹ raised to that, which understates the entropy of what is loosely bound.", "°C": [200, 300, 400], "forward": {"rev-vdW-DF2_zero_point_change_to_the_top_eV": -0.09, "rev-vdW-DF2_prefactor_over_the_top_at_300_°C_per_s": "2.7e+12", "log10_rate_constant_per_s": {"rev-vdW-DF2": [5.0, 6.3, 7.2], "r²SCAN+rVV10": [3.8, 5.3, 6.3], "optB88-vdW": [5.5, 6.7, 7.6], "RPBE": [6.2, 7.3, 8.1], "range": [2.4, 2.0, 1.8], "range_without_RPBE": [1.7, 1.4, 1.3]}}, "backward": {"rev-vdW-DF2_zero_point_change_to_the_top_eV": -0.12, "rev-vdW-DF2_prefactor_over_the_top_at_300_°C_per_s": "2.1e+12", "log10_rate_constant_per_s": {"rev-vdW-DF2": [6.2, 7.3, 8.0], "r²SCAN+rVV10": [5.6, 6.8, 7.6], "optB88-vdW": [6.4, 7.4, 8.2], "RPBE": [6.0, 7.1, 7.9], "range": [0.8, 0.6, 0.6], "range_without_RPBE": [0.8, 0.6, 0.6]}}}, "in_rev-vdW-DF2": {"apart": {"NH*": "N to 4 Ir", "NH2*": "N to 2 Ir", "N*": "N to 4 Ir"}, "along_the_path": {"before": {"eV_against_the_top_on_the_structures_mesh": -0.29, "parting_N3–H4_Å": 1.03, "forming_N1–H4_Å": 3.61, "bonded": "N to 2 Ir (×2)"}, "top": {"eV_against_the_top_on_the_structures_mesh": 0.0, "parting_N3–H4_Å": 1.16, "forming_N1–H4_Å": 1.45, "bonded": "N to 2 Ir (×2)"}, "after": {"eV_against_the_top_on_the_structures_mesh": -0.74, "parting_N3–H4_Å": 2.16, "forming_N1–H4_Å": 1.03, "bonded": "N to 2 Ir (×2)"}}, "at_the_top": {"bonds_to_the_slab_Å": {"N1–Ir(s)": [2.01, 2.01], "N3–Ir(s)": [1.91, 1.91]}, "own_bonds_Å": {"N1–H2": 1.03, "N3–H4": 1.16}, "bader_charge_e": -0.93, "bader_charges_e": {"N1": -0.94, "H2": 0.39, "N3": -0.82, "H4": 0.44}, "work_function_eV": {"clean": 5.81, "with_it": 5.53}, "d_band_centre_of_the_bonded_atoms_when_clean_eV": -2.02, "largest_move_of_a_slab_atom_Å": 0.15, "wavenumbers_cm-1": "808i 274 431 511 522 579 675 723 836 1163 1639 3339", "structure_Å": "N1 0.00 0.00 1.50; H2 0.00 -0.68 2.27; N3 0.00 2.47 1.37; H4 0.00 1.41 1.85; Ir(s) -1.42 -0.12 0.09; Ir(s) 1.42 -0.12 0.09; Ir(s) -1.43 2.69 0.13; Ir(s) 1.43 2.69 0.13"}}, "run_times": ["a search for a fragment's poses with the learned potential PET-MAD (82 atoms): 121 s on 16 vCPUs (AMD EPYC).", "a search for a step's saddles with the learned potential PET-MAD (84 atoms): 1,552 s on 16 vCPUs (AMD EPYC 9755).", "rev-vdW-DF2 search for a saddle and its ends in our DFT code, with the learned potential PET-MAD choosing the steps (84 atoms): 835 s on 16 vCPUs (AMD EPYC 9755).", "rev-vdW-DF2 relaxation of a slab in our DFT code (80 atoms): 58 s on 16 vCPUs (Intel Xeon).", "rev-vdW-DF2 single point on a slab in our DFT code, with a search for lower electronic states, 3 runs (80 to 84 atoms): 42 to 682 s each on 16 vCPUs (AMD EPYC, AMD EPYC 9755).", "r²SCAN+rVV10 single point on a slab in our DFT code, with a search for lower electronic states, 2 runs (80 to 84 atoms): 184 to 359 s each on 16 vCPUs (AMD EPYC, AMD EPYC 9755).", "optB88-vdW single point on a slab in our DFT code, with a search for lower electronic states, 2 runs (80 to 84 atoms): 99 to 131 s each on 16 vCPUs (AMD EPYC 9755, Intel Xeon).", "RPBE single point on a slab in our DFT code, with a search for lower electronic states, 2 runs (80 to 84 atoms): 84 to 92 s each on 16 vCPUs (AMD EPYC 9755, Intel Xeon).", "searches for saddles and their ends with a learned potential, and not DFT (84 atoms): 16 s on one shared H100.", "rev-vdW-DF2 force constants of an adsorbate by finite differences in our DFT code (84 atoms): 906 s on 16 vCPUs (AMD EPYC 9755)."]}